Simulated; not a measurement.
{"formula": "Cu2BeSiS4", "space_group": "I-42m", "property": "Bader charges", "method": {"name": "r²SCAN, with Bader's analysis of the density", "program": "our DFT code", "known_error": "In our tests on over 100 crystals, our DFT code's and VASP's mean charges of an element differed by 0.01 e in the median, and by about 0.3 e at most, in perchlorates, where our DFT code's match a calculation with all the electrons."}, "notes": ["A Bader charge is not an oxidation state: in a salt it's usually smaller, and in an alloy it also counts how the atoms share the space.", "Our own script averages the atoms' charges, and gives any maximum of the density on a bond between two like atoms of a non-metal or metalloid to those atoms.", "The remaining notes are on the crystal's structure and ground state.", "r²SCAN puts Cu's and Ag's filled d levels too high, so such a compound's gap is typically 0.6 to 1.1 eV too narrow, and can close."], "caution": "The crystal's structure or ground state is in some doubt; see the notes after the results.", "structure": {"cell": {"a": 5.006, "c": 10.598}, "sites": [["Cu", "4d", 0, 0.5, 0.25], ["Be", "2a", 0, 0, 0], ["Si", "2b", 0, 0, 0.5], ["S", "8i", 0.2493, 0.2493, 0.1158]], "relaxed_in": "r²SCAN", "starting_structure": "a calculated one, made by putting other elements into a structure from the Materials Project or the Crystallography Open Database and relaxing it with the learned potential PET-OMat"}, "values": {"mean_charges_e": {"Cu": 0.53, "Be": 1.67, "Si": 2.62, "S": -1.34}, "mean_basin_volumes_Å3": {"Cu": 13.2, "Be": 2.1, "Si": 6.2, "S": 24.5}}, "ground_state": {"method": "r²SCAN", "program": "our DFT code", "energy_above_hull_meV_per_atom": 35, "magnetic_order": "none"}, "notes_on_the_results": {"notes": ["The remaining notes are on the crystal's structure and ground state.", "The crystal lies 35 meV per atom above another structure of this formula, one from our own calculations in space group I-4."]}, "run_times": {"this_property": ["Our DFT code, r²SCAN single point with Bader charges (8 atoms, 288 k-points): 18 s on 4 vCPUs (Intel Xeon)."]}}